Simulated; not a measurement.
{"formula": "TaNbSi2As2", "space_group": "P4mm", "property": "electric field gradients and quadrupole couplings", "method": {"name": "r²SCAN", "program": "dft", "known_error": "In our tests on 74 crystals, 83 quadrupole couplings of various elements lay typically 10% from the measured ones, and within 25% four times in five, though small ones can be far off."}, "notes": ["The gradients are for atoms at rest. Vzz is the tensor's principal value of largest size. A coupling is the size of eQVzz/h, for the isotope's tabulated quadrupole moment Q (Stone, IAEA, INDC(NDS)-0833, 2021). A site's number counts its element's sites in the structure's order.", "Spin–orbit coupling is left out, which can move the gradients at and beside Ta. In our tests it moved some heavy elements' by next to nothing, and Bi's in Bi₂Se₃ by over half."], "caution": "Some of these results are doubtful; see the notes after them.", "values": {"sites": {"Ta": {"Vzz_1e21_V_per_m2": -13.6, "asymmetry": 0.0, "isotope": "181Ta", "quadrupole_coupling_size_MHz": 1044, "highest_NQR_line_MHz": 224}, "Nb": {"Vzz_1e21_V_per_m2": -4.95, "asymmetry": 0.0, "isotope": "93Nb", "quadrupole_coupling_size_MHz": 38.3, "highest_NQR_line_MHz": 6.38}, "Si": {"Vzz_1e21_V_per_m2": -4.33, "asymmetry": 0.08}, "As1": {"Vzz_1e21_V_per_m2": 1.64, "asymmetry": 0.0, "Vzz_axis": "along c (towards a neighbouring Ta)", "isotope": "75As", "quadrupole_coupling_size_MHz": 12.3, "highest_NQR_line_MHz": 6.17}, "As2": {"Vzz_1e21_V_per_m2": 2.43, "asymmetry": 0.0, "Vzz_axis": "along c (towards a neighbouring Nb)", "isotope": "75As", "quadrupole_coupling_size_MHz": 18.3, "highest_NQR_line_MHz": 9.15}}}, "structure": {"cell": {"a": 3.502, "c": 7.893}, "sites": [["Ta", "1a", 0, 0, 0], ["Nb", "1b", 0.5, 0.5, 0.4911], ["Si", "2c", 0.5, 0, 0.7462], ["As", "1a", 0, 0, 0.3582], ["As", "1b", 0.5, 0.5, 0.1322]], "relaxed_in": "r²SCAN", "starting_structure": "a calculated one from the Open Quantum Materials Database"}, "ground_state": {"method": "r²SCAN", "program": "dft", "energy_above_hull_meV_per_atom": 0, "magnetic_order": "none"}, "notes_on_the_results": {"notes": ["By Löwdin's projections, As1's p orbital along the axis of Vzz holds 1.17 electrons, and the two across it 1.16 each on average; As2's p orbital along the axis of Vzz holds 1.17 electrons, and the two across it 1.18 each on average. These counts move charge from anions to cations, so they compare only between sites with like neighbours, and to about 0.03 electron. In our tests an imbalance of under 0.2 electron followed the gradient poorly.", "At Ta, Nb and Si, a coarser mesh of k-points may change the gradient by up to a quarter, or by 0.04 × 10²¹ V/m² where it is small."]}, "run_times": {"this_property": ["r²SCAN single point with electric field gradients (6 atoms, 4,046 k-points): 15 s on 16 vCPUs (AMD EPYC).", "r²SCAN single point with electric field gradients (6 atoms, 1,960 k-points): 22 s on 4 vCPUs (AMD EPYC).", "r²SCAN single point (6 atoms, 968 k-points): 17 s on 4 vCPUs (AMD EPYC).", "Together these used 6.6 vCPU-minutes."]}}